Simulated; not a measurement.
{"formula": "Ba4NpZr3O12", "space_group": "Im-3m", "property": "magnetic ground state among collinear orders", "method": {"name": "r²SCAN+U (U = 1 eV on Np)", "program": "dft", "known_error": "Our tests don't give its error for the magnetic order of a compound of Np or Pu, and it can choose the wrong order, or give one to a crystal that really has none."}, "notes": ["The moments are spins alone, and a site's is that within a sphere whose radius is about 0.4 of its atom's shortest bond.", "The values with spin–orbit coupling rest on a further run, with no atom moved and the spins started along c. All the others leave it out. A small change in an actinide's spin doesn't show that the coupling matters little.", "The moments on neptunium are the spins alone, without the orbital moment, which opposes the spin and is usually as large or larger. The real moments on neptunium, and their order, may be quite different, or they may vanish.", "With spin–orbit coupling a gap in r²SCAN+U is usually too narrow, so it needn't be nearer the real one than the gap without."], "caution": "Some of these results are doubtful; see the notes after them.", "values": {"magnetic_order": "antiferromagnetic", "kind_of_order_is_decided_in_this_method": true, "net_moment_μB_per_formula_unit": 0.0, "site_moments_μB": {"Np": [2.55, -2.55]}, "with_spin_orbit": {"sizes_of_spin_moments_μB": {"Np": 2.42}}, "without_it_on_the_same_k_points": {"sizes_of_spin_moments_μB": {"Np": 2.55}}, "list_of_orders": [{"order": "the ground state's order (spins opposed in half of the Np–Np pairs at 7.39 Å)", "energy_meV_per_magnetic_atom": -0.6}, {"order": "parallel spins", "energy_meV_per_magnetic_atom": 0}, {"order": "spins opposed in all of the Np–Np pairs at 7.39 Å", "energy_meV_per_magnetic_atom": 0.6}, {"order": "no moments", "energy_meV_per_magnetic_atom": 2454}]}, "structure": {"cell": {"a": 8.529}, "sites": [["Ba", "8c", 0.25, 0.25, 0.25], ["Np", "2a", 0, 0, 0], ["Zr", "6b", 0, 0.5, 0.5], ["O", "12d", 0.25, 0, 0.5], ["O", "12e", 0.2581, 0, 0]], "relaxed_in": "r²SCAN+U (U = 1 eV on Np)", "starting_structure": "a calculated one from the Alexandria database"}, "ground_state": {"method": "r²SCAN+U", "program": "dft", "energy_above_hull_meV_per_atom": 22}, "notes_on_the_results": {"notes": ["By their coarse meshes of k-points, the list's energies can be several meV off.", "Spins are opposed in half of the Np–Np pairs at 7.39 Å and in 2/3 at 8.53 Å. The spins form alternating (110) layers, 6.0 Å apart. With its spins parallel, the net moment is 3.00 μB per formula unit, which counts the spin outside the spheres too. The spins lie 7.4 Å or more apart and hardly couple, so they would be paramagnetic at all but the lowest temperatures.", "This is the lowest state found from four collinear starts. The list's distances and energies, per Np, are from rougher runs with fewer k-points, on the structure relaxed from parallel spins. With the full k-points, and relaxed only where that promised a gain, this state lies 0.6 meV per Np below parallel spins. Relaxing this order promised next to no gain, so its structure is the one to which the parallel start relaxed. In the list, the state at +2454 is a metal.", "The electrons with a U may settle in several states, and this is the lowest that a search found in this cell. A run that starts from free atoms' orbitals, with high parallel spins, ends instead in a metal. That lies 52 meV per atom above the lowest state that a search of the orbitals finds, with both on a starting guess that a learned potential had relaxed and DFT hadn't.", "The ground state's band edges weren't searched for again with spin–orbit coupling, so its gap with that may be too wide."]}}